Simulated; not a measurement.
{"formula": "Ag3Zn2Ga4", "space_group": "P3m1", "property": "optical response and colour of a metal", "method": {"name": "r²SCAN", "program": "dft", "known_error": "In our tests on 21 metals, its reflectance near 633 nm missed the measured one by 4 percentage points in the median, but by 19 to 28 in copper, TiN and AuAl₂, and in an earlier test by 38 in VN."}, "notes": ["The spectrum is that of independent particles, without local fields or spin–orbit coupling. The free electrons' damping isn't calculated, but taken as 0.1 eV. The transitions between bands are smeared by 0.1 eV, and their lifetimes, which would smooth peaks and dips, are left out.", "A reflectance is a flat surface's at normal incidence, and the colour is that of its mirror reflection in daylight. They and ε are means over polarisations. The film is free-standing and has that mean ε, and the sunlight is AM1.5G. The sphere is far smaller than the wavelength, and a value for a range is a mean over photon energy. The dip is the lowest clear local minimum from 390 to 750 nm, and its place is only rough.", "r²SCAN puts the filled d bands of Ag too high, so any transitions from them begin too low, in a true metal by some tenths of an eV.", "The lowest plasmon is taken as the first energy at which ε₁ rises through zero with an ε₂ under 2, or under 5 if that zero is sharp. The strongest peak of energy loss can lie far higher. Over 8 eV ε₁ often grazes zero, so the plasmon can be many eV wide, and another zero could have counted. Its energy hasn't been tested against measurement."], "structure": {"cell": {"a": 2.981, "c": 19.798}, "sites": [["Ag", "1a", 0, 0, 0], ["Ag", "1a", 0, 0, 0.3412], ["Ag", "1b", "1/3", "2/3", 0.666], ["Zn", "1b", "1/3", "2/3", 0.2352], ["Zn", "1b", "1/3", "2/3", 0.4477], ["Ga", "1a", 0, 0, 0.5536], ["Ga", "1a", 0, 0, 0.78], ["Ga", "1b", "1/3", "2/3", 0.1108], ["Ga", "1b", "1/3", "2/3", 0.8878]], "relaxed_in": "r²SCAN", "starting_structure": "a calculated one from the Alexandria database"}, "values": {"unscreened_plasma_energy_of_free_electrons_eV": 7.32, "least_unscreened_plasma_energy_over_polarisations_eV": 6.41, "polarisation_of_plasmon_and_onset": "across c", "lowest_plasmon_eV": 11.71, "interband_onset_eV": null, "reflectance_percent": {"450 nm": 84, "550 nm": 84, "633 nm": 82, "650 nm": 82}, "permittivity_at_633_nm": {"ε1": -33, "ε2": 28}, "dip_in_reflectance": {"wavelength_nm": 400, "reflectance_percent": 77}, "interband_ε2": {"0.5 eV": 145, "0.75 eV": 93, "1 eV": 65, "1.25 eV": 52, "1.5 eV": 39, "2 eV": 26, "3 eV": 7.8, "5 eV": 2.1}, "plasmonic_quality_−ε1/ε2_at_633_nm": 1.2, "colour_CIELAB": {"L*": 93, "a*": 0, "b*": 0, "C*": 0}, "sunlight_absorbed_by_an_opaque_piece_percent": 17, "daylight_through_a_10_nm_film_percent": 13, "width_of_hyperbolic_range_eV": 0.0, "absorption_of_a_small_sphere_in_water_um2_per_um3": {"400 to 700 nm": 6.5, "700 to 1350 nm": 1.7}, "mean_interband_ε2_from_800_to_2500_nm": 72}, "ground_state": {"method": "r²SCAN", "program": "dft", "energy_above_hull_meV_per_atom": 104, "magnetic_order": "none"}, "notes_on_the_results": {"notes": ["The free electrons' plasma energy is 7.32 eV (7.7 across c and 6.4 along c). The plasmon is given for light polarised across c, where the crystal conducts best. With the transitions between bands, the lowest plasmon lies at 11.71 eV, where that polarisation's ε₁ rises through zero and ε₂, with the free electrons' part, is 0.81.", "For light polarised across c, the ε₂ of the transitions between bands is already over 1 at 0.3 eV, the lowest energy that is looked at, so no onset is given. A clear window, in which it stays under 1 just above the plasmon, is looked for only where the plasmon lies under 5 eV.", "At 633 nm, depending on the polarisation, it reflects 85% across c and 76% along c, a contrast of 10 points by the unrounded values.", "The absorption of a small sphere of it in water has no strong, clear peak between 0.5 and 5 eV, but rises to 185 μm² per μm³ by 5 eV. The sphere's plasmon needs ε₁ near −3.5 and a small ε₂."]}, "run_times": {"this_property": ["r²SCAN single point with independent-particle optics (9 atoms, 450 k-points, 114 bands, k·p interpolation between the k-points): 2.9 min on 4 vCPUs (Intel Xeon)."]}}